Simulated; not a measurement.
{"formula": "Nd2Cu(SO4)2(TeO3)2", "space_group": "P-1", "property": "magnetic ground state among collinear orders", "method": {"name": "r²SCAN+U (U = 3 eV on Cu)", "program": "our DFT code", "known_error": "It can choose the wrong order, or give one to a crystal that really has none, and on three antiferromagnets of divalent Cu in our tests, r²SCAN with a U made the strongest coupling 1.3 to 1.9 times the measured one. Its competing phases and elements may have used one too. Put on one zero, their energies agreed within 0.13 meV per atom in nine of ten, but about one magnetic run in fifty ended in another state."}, "notes": ["The moments are spins alone, and a site's is that within a sphere whose radius is about 0.4 of its atom's shortest bond.", "A label such as O4 counts that element's sites, in the structure's order.", "The values with spin–orbit coupling rest on a further run, with no atom moved and the spins started along c. All the others leave it out. That run, and the one without it on the same k-points, are VASP's in r²SCAN+U, since our DFT code can't add it with our PAW files that hold 4f electrons in the core. VASP's hold them there too.", "Nd is calculated as trivalent, with its 4f electrons held in the core, so their moment and levels are left out. Its PAW file is pslibrary's, regenerated with an added f projector that was set by agreement with VASP.", "VASP's runs for spin–orbit coupling didn't start from the ground state's filling of the orbitals, and with a U they may have ended in others.", "In our tests on ten oxides and oxychlorides of divalent Cu, the gap in r²SCAN with a U missed measured ones by 0.4 eV on average, and was from 1.0 too narrow to 0.4 too wide.", "The ground state's values with spin–orbit coupling are our DFT code's without it, plus the changes that VASP finds in r²SCAN+U, since our DFT code can't add it with our PAW files that hold 4f electrons in the core."], "caution": "Some of these results are doubtful; see the notes after them.", "values": {"magnetic_order_without_4f_moments": "antiferromagnetic", "kind_of_order_is_decided_in_this_method": true, "net_moment_without_4f_moments_μB_per_formula_unit": 0.0, "site_moments_without_4f_moments_μB": {"Cu": [0.72, -0.72], "O4": [0.06, -0.06], "O6": [0.05, -0.05]}, "with_spin_orbit": {"sizes_of_spin_moments_without_4f_moments_μB": {"Cu": 0.75}}, "without_it_on_the_same_k_points": {"sizes_of_spin_moments_without_4f_moments_μB": {"Cu": 0.75}}, "list_of_orders": [{"order": "the ground state's order (spins opposed in all of the Cu–Cu pairs at 5.24 Å, all at 8.02 Å and all at 8.32 Å)", "energy_meV_per_magnetic_atom": -1.9}, {"order": "spins opposed in all of the Cu–Cu pairs at 5.24 Å, none at 8.02 Å and none at 8.32 Å", "energy_meV_per_magnetic_atom": -1.9}, {"order": "spins opposed in all of the Cu–Cu pairs at 5.24 Å, all at 8.02 Å and none at 8.32 Å", "energy_meV_per_magnetic_atom": -1.9}, {"order": "spins opposed in all of the Cu–Cu pairs at 5.24 Å, none at 8.02 Å and all at 8.32 Å", "energy_meV_per_magnetic_atom": -1.9}, {"order": "parallel spins", "energy_meV_per_magnetic_atom": 0}]}, "structure": {"cell": {"a": 5.239, "b": 8.024, "c": 8.321, "alpha": 62.16, "beta": 74.17, "gamma": 85.62}, "sites": [["Nd", "2i", 0.0698, 0.2491, 0.5192], ["Cu", "1a", 0, 0, 0], ["Te", "2i", 0.4905, 0.7335, 0.1474], ["S", "2i", 0.2516, 0.7452, 0.7563], ["O", "2i", 0.1326, 0.7489, 0.9349], ["O", "2i", 0.1455, 0.5843, 0.7483], ["O", "2i", 0.1804, 0.9166, 0.597], ["O", "2i", 0.2543, 0.9278, 0.1506], ["O", "2i", 0.2644, 0.5643, 0.3819], ["O", "2i", 0.2719, 0.1848, 0.7657], ["O", "2i", 0.4573, 0.2602, 0.277]], "relaxed_in": "r²SCAN+U (U = 3 eV on Cu)", "starting_structure": "a measured one from the Crystallography Open Database"}, "ground_state": {"method": "r²SCAN+U", "program": "our DFT code", "energy_above_hull_meV_per_atom": 0}, "notes_on_the_results": {"notes": ["By their coarse meshes of k-points, the list's energies can be several meV off.", "Spins are opposed in all of the Cu–Cu pairs at 5.24 Å. The spins form alternating (111) layers, 4.5 Å apart.", "This is the lowest state found from nine collinear starts. The list's distances and energies, per Cu, are from rougher runs with fewer k-points, on the structure relaxed from parallel spins. With the full k-points, and relaxed only where that promised a gain, this state lies 1.9 meV per Cu below parallel spins. Relaxing this order promised next to no gain, so its structure is the one to which the parallel start relaxed. The list leaves out further states, from 0.0 up.", "The electrons with a U may settle in several states, and this is the lowest that a search found in this cell."]}}